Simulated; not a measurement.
{"formula": "ZnP2O6", "space_group": "Cc", "property": "lattice thermal conductivity", "of": {"temperature_K": 300}, "method": {"name": "the phonons' Boltzmann equation with three-phonon, four-phonon and isotope scattering, and wave-like tunnelling between branches, on forces from r²SCAN", "program": "The DFT code, phono3py 4.13 and FourPhonon 1.3, with our own scripts for the force constants", "known_error": "In our tests near 300 K, some in PBEsol, crystals that were too anharmonic for this method or had imaginary modes came out at 0.3 to 4 times the measured value."}, "notes": ["An element's sites are numbered in the order in which the structure lists them.", "Wavevectors q are in the reciprocal axes of the conventional cell.", "The remaining notes are on the crystal's structure and ground state.", "A real form can lie above another if it is made at high pressure or temperature. DFT can also misrank two forms, as r²SCAN puts rutile above anatase, and hcp Co above bcc.", "The gap in r²SCAN is typically 20 to 30% too narrow, by our tests."], "caution": "Some of these results are doubtful; see the notes after them.", "values": {"conductivity_W_per_m_K": null}, "structure": {"cell": {"a": 7.658, "b": 7.628, "c": 16.346, "beta": 92.07}, "sites": [["Zn", "4a", 0, 0.0993, 0], ["Zn", "4a", 0.0896, 0.1937, 0.2155], ["P", "4a", 0.176, 0.2105, 0.7435], ["P", "4a", 0.1893, 0.4806, 0.3554], ["P", "4a", 0.4108, 0.0176, 0.9727], ["P", "4a", 0.4153, 0.2705, 0.108], ["O", "4a", 0.0016, 0.4328, 0.3895], ["O", "4a", 0.0361, 0.3027, 0.6817], ["O", "4a", 0.1177, 0.0316, 0.7657], ["O", "4a", 0.1542, 0.3242, 0.8235], ["O", "4a", 0.2195, 0.3607, 0.2857], ["O", "4a", 0.2204, 0.0371, 0.9563], ["O", "4a", 0.2331, 0.2084, 0.1201], ["O", "4a", 0.3212, 0.4926, 0.4238], ["O", "4a", 0.3515, 0.2314, 0.7088], ["O", "4a", 0.4501, 0.4618, 0.0974], ["O", "4a", 0.478, 0.1515, 0.506], ["O", "4a", 0.4881, 0.1711, 0.0307]], "relaxed_in": "r²SCAN", "starting_structure": "a measured one from the Crystallography Open Database"}, "ground_state": {"method": "r²SCAN", "program": "dft", "energy_above_hull_meV_per_atom": 15, "magnetic_order": "none"}, "notes_on_the_results": {"notes": ["The conductivity isn't settled, since the calculation gives its phonons a mean width of 14.3% of their frequencies, which is too wide for the method, whose limit is 8%. That width may be the method's error, since the crystal has stiff bonds, with phonons up to 1348 cm⁻¹, and where such bonds swing, as in a molecular ion, this method can overstate four-phonon scattering. Without four-phonon scattering, whose calculated rates are unsure once they are so high, the mean width would be 4.8%. The fitted force constants give no imaginary phonon.", "The solution itself came to 0.85 W/(m K), as a mean over directions. That and the figures below may be far off, and count as no values. In our tests, crystals that were too anharmonic mostly came out at 0.4 to 0.9 times their measured conductivities, but CuI at 4 times. The force constants were fitted to the forces in 142 randomly displaced supercells, with Born charges found by perturbation theory with r²SCAN.", "By direction, the solution came to 0.78 W/(m K) along a, 0.74 along b and 1.02 along c.", "The heat capacity is 1.99 MJ/(m³ K). In displacements as large as classical thermal motion's, the cubic forces are 13% of the harmonic ones. The strongest bonds set that figure, which says little of a loosely held atom. Over all the modes, most of which carry little heat, the phonons' widths are on average 14.3% of their frequencies, and would be 4.8% without four-phonon scattering. Four-phonon collisions make 45% of the scattering of those that carry the heat.", "Half of the heat is carried by phonons below 132 cm⁻¹, and nine tenths below 915, in a spectrum that reaches 1348 and whose widest gap runs from 790 to 901. Half is carried by free paths of over 0.55 nm, in modes that hold 6.4% of the heat capacity. Half is carried by phonons that are faster than 1.4 km/s, and half by those that live longer than 0.40 ps. These medians follow whichever modes still carry the heat, so more scattering can raise them.", "By frequency, in steps of 100 cm⁻¹ from zero, the shares of the heat are 45, 13, 5, 3, 8, 9, 0, 6, 0 and 8%, with 2% above 1000. By branch, counted from the lowest at each wavevector, the first 6 carry 4, 10, 5, 6, 4 and 2%, and the other 102 together 69%.", "These are the 8 modes with the largest shares of the heat on this mesh of 150 wavevectors, each with its number of equivalent wavevectors, its frequency, speed and lifetime, and their joint share: branch 2 at q = (0, 0, 1/3), ×2, 19 cm⁻¹, 2.3 km/s, 8.5 ps, 5.0%; branch 4 at q = (0, 1/5, 1/3), ×4, 38 cm⁻¹, 2.8 km/s, 1.0 ps, 1.8%; branch 3 at q = (1/5, 0, 1/3), ×2, 36 cm⁻¹, 2.5 km/s, 1.7 ps, 1.1%; branch 5 at q = (1/5, 0, 0), ×2, 42 cm⁻¹, 3.0 km/s, 0.72 ps, 1.0%; branch 2 at q = (1/5, 1/5, 1/3), ×4, 33 cm⁻¹, 1.5 km/s, 1.6 ps, 0.8%; branch 4 at q = (0, 1/5, 0), ×2, 40 cm⁻¹, 2.8 km/s, 1.3 ps, 0.8%; branch 3 at q = (1/5, 0, −1/3), ×2, 34 cm⁻¹, 2.4 km/s, 0.92 ps, 0.6%; branch 7 at q = (1/5, 1/5, 1/3), ×4, 59 cm⁻¹, 2.5 km/s, 0.46 ps, 0.6%. The modes nearest Γ also stand for the longer waves that the mesh misses, so their shares, and those of the lowest frequencies, depend on the mesh. The four-phonon rates are sampled at random, so the lifetime and share of a mode that is scattered mostly that way can be far off.", "It would be 36% higher without four-phonon scattering, the same with one isotope of each element, and the same by relaxation times, which treat every collision as resisting the flow. Tunnelling between modes gives 81% of it, or 0.68 W/(m K), which is left out of the shares of the heat above. In grains of 100 nm, whose walls scatter every phonon, it is 0.84 W/(m K), or 99% as much. That includes 0.68 W/(m K) of tunnelling, which was calculated again with the walls' scattering added to the modes' widths. Of the heat in those grains, tunnelling aside, half is carried below 136 cm⁻¹ and nine tenths below 917, and the lowest three branches carry 17%. With tunnelling, the conductivity within such a grain is 0.78 W/(m K) along a, 0.74 along b and 1.02 along c. Tunnelling isn't calculated again for the mean values without four-phonon scattering and with one isotope of each element, but is held at 0.68 W/(m K).", "By the fitted force constants, the lowest optical mode at Γ is 25 cm⁻¹, with 76% of its kinetic energy on O (13% on O2 and 11% on O8) and 18% on Zn (16% on Zn2); and the lowest mode of the waves that double the cell, at q = (0, 0, 1/2), is 20 cm⁻¹, moving the atoms mostly along b, with 50% of its kinetic energy on O, 26% on Zn (16% on Zn1) and 23% on P. Under 40 cm⁻¹ the fit can be off by tens of cm⁻¹, and can hide a weak instability. A mode can be low because its atoms are heavy, so these shares needn't show which atom is held most loosely.", "At 300 K its phonons are strongly damped. Heat then also shifts their frequencies, which is left out, and can change the value by a third or more. The widths and the four-phonon share may be too high, and the conductivity too low, since the crystal has stiff bonds, with phonons up to 1348 cm⁻¹, and where such bonds swing, as in a molecular ion, this method can overstate four-phonon scattering.", "In its harmonic spectrum, by frozen waves, a mode at Γ or on the zone's boundary is too soft, beside the calculation's noise, to be sure of its frequency or that it's real.", "The remaining notes are on the crystal's structure and ground state.", "The crystal lies 15 meV per atom above another structure of this formula, a measured one (COD 1007095) in space group C2/c."]}, "run_times": {"this_property": ["Drawing of randomly displaced supercells: 10 s on 4 vCPUs (AMD EPYC).", "r²SCAN single point, 146 runs: from 5 s (108 atoms, 2 k-points) to 59 s (180 atoms, 3 k-points) on 16 vCPUs, summing to 41 min.", "r²SCAN DFPT permittivity and Born charges with their ground state (36 atoms, 18 k-points, further k-points of its own for the field's response): 31 s on 16 vCPUs (Intel Xeon).", "phono3py and FourPhonon, phonon Boltzmann transport with three-phonon scattering and randomly sampled four-phonon processes, after a fit of force constants to given forces (36 atoms, 150 three-phonon q-points): 38 min on 32 vCPUs (AMD EPYC).", "Together these used 31 vCPU-hours."]}}